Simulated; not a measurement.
{"formula": "RhPt", "space_group": "P4/mmm", "property": "optical response and colour of a metal", "method": {"name": "r²SCAN", "program": "dft", "known_error": "In our tests on 21 metals, its reflectance near 633 nm missed the measured one by 4 percentage points in the median, but by 19 to 28 in copper, TiN and AuAl₂, and in an earlier test by 38 in VN."}, "notes": ["The spectrum is that of independent particles, without local fields or spin–orbit coupling. The free electrons' damping isn't calculated, but taken as 0.1 eV. The transitions between bands are smeared by 0.1 eV, and their lifetimes, which would smooth peaks and dips, are left out.", "A reflectance is a flat surface's at normal incidence, and the colour is that of its mirror reflection in daylight. They and ε are means over polarisations. The film is free-standing and has that mean ε, and the sunlight is AM1.5G. The sphere is far smaller than the wavelength, and a value for a range is a mean over photon energy.", "The lowest plasmon is taken as the first energy at which ε₁ rises through zero with an ε₂ under 2, or under 5 if that zero is sharp."], "values": {"unscreened_plasma_energy_of_free_electrons_eV": 9.1, "least_unscreened_plasma_energy_over_polarisations_eV": 8.98, "polarisation_of_plasmon_and_onset": "none, as they are those of the mean ε", "lowest_plasmon_eV": null, "interband_onset_eV": null, "reflectance_percent": {"450 nm": 76, "550 nm": 79, "633 nm": 80, "650 nm": 81}, "permittivity_at_633_nm": {"ε1": -29, "ε2": 26}, "interband_ε2": {"0.5 eV": 96, "0.75 eV": 68, "1 eV": 53, "1.25 eV": 43, "1.5 eV": 37, "2 eV": 25, "3 eV": 13, "5 eV": 4.0}, "plasmonic_quality_−ε1/ε2_at_633_nm": 1.1, "colour_CIELAB": {"L*": 91, "a*": 0, "b*": 2, "C*": 2}, "sunlight_absorbed_by_an_opaque_piece_percent": 17, "daylight_through_a_10_nm_film_percent": 13, "width_of_hyperbolic_range_eV": 0.0, "absorption_of_a_small_sphere_in_water_um2_per_um3": {"400 to 700 nm": 7.7, "700 to 1350 nm": 1.5}, "mean_interband_ε2_from_800_to_2500_nm": 56}, "structure": {"cell": {"a": 2.739, "c": 3.863}, "sites": [["Rh", "1a", 0, 0, 0], ["Pt", "1d", 0.5, 0.5, 0.5]], "relaxed_in": "r²SCAN", "starting_structure": "a calculated one from the Alexandria database"}, "ground_state": {"method": "r²SCAN", "program": "dft", "energy_above_hull_meV_per_atom": 10, "magnetic_order": "none"}, "notes_on_the_results": {"notes": ["The free electrons' plasma energy is 9.10 eV (9.0 across c and 9.3 along c). The mean ε₁ first rises through zero at 8.34 eV, but with an ε₂ of 2.5 that is too damped to count as a plasmon. With such a loss a zero counts only if its width is under a fifth of its energy, and this one's width is 4.36 eV. The mean ε has no plasmon up to 24 eV.", "The mean ε₂ of the transitions between bands is already over 1 at 0.3 eV, the lowest energy that is looked at, so no onset is given.", "The absorption of a small sphere of it in water has no strong, clear peak between 0.5 and 5 eV, but rises to 117 μm² per μm³ by 5 eV. The sphere's plasmon needs ε₁ near −3.5 and a small ε₂.", "The remaining notes are on the crystal's structure and ground state.", "The crystal lies 10 meV per atom above another structure of this formula, one from Alexandria in space group I4_1/amd."]}, "run_times": {"this_property": ["r²SCAN single point with independent-particle optics (2 atoms, 1,936 k-points, 20 empty bands): 5.5 min on 4 vCPUs (AMD EPYC)."]}}